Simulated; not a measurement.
{"formula": "Cu2FeGeS4", "space_group": "I-42m", "property": "electronic permittivity and Born charges", "method": {"name": "HSE06 perturbation theory, with the ions held, on the structure from r²SCAN, in its magnetic order and averaged over that order's domains", "program": "dft", "known_error": "In our tests of HSE06 on 15 magnetic insulators, beside four in which it gave no value or didn't finish, the electronic permittivity was typically 6% from the measured one, and no crystal's mean error was much over 10%, except in two compounds of Eu, whose values were 20 and 51% too high."}, "notes": ["The structure's stability wasn't tested in HSE06.", "The remaining notes are on the crystal's structure and ground state.", "r²SCAN can choose the wrong magnetic order, or give one to a crystal that really has none."], "caution": "Some of these results are doubtful; see the notes after them.", "values": {"electronic_permittivity": null, "refractive_index": null, "principal_refractive_indices": null, "birefringence": null, "reflectance_below_the_gap": null, "electronic_polarisability_Å3_per_formula_unit": null, "electronic_permittivity_tensor": null, "born_charges_e": null}, "structure": {"cell": {"a": 5.313, "c": 10.437}, "sites": [["Cu", "4d", 0, 0.5, 0.25], ["Fe", "2a", 0, 0, 0], ["Ge", "2b", 0, 0, 0.5], ["S", "8i", 0.2452, 0.2452, 0.3741]], "relaxed_in": "r²SCAN", "starting_structure": "a measured one from the Crystallography Open Database"}, "ground_state": {"method": "r²SCAN", "program": "dft", "energy_above_hull_meV_per_atom": 0, "magnetic_order": "antiferromagnetic"}, "notes_on_the_results": {"notes": ["The numbers that follow are only as calculated, and are too unsure to count as results. The response to a field didn't converge with the k-points of our usual mesh, and a run on a finer one gave no result.", "Electronic permittivity ε∞, with the ions held: 6.93 in the plane of a and b and 7.18 along c, with a mean of 7.02. Well below the gap and above the vibrations, the mean gives a refractive index of 2.649, and the birefringence is 0.047, with the higher index for a field along c.", "Born charges in e, as means over directions: Cu +0.66, Fe +1.77, Ge +2.84, S −1.48 (principal values −2.09, −1.37 and −0.98).", "Where the gap without exact exchange is narrow or closed, as it is here, HSE06's electronic permittivity can be far off.", "The remaining notes are on the crystal's structure and ground state.", "Without a U, the gap in r²SCAN of a compound with moments on an open d shell can be several times too narrow."]}, "run_times": {"this_property": ["HSE06 single point (16 atoms, 30 k-points, spin-polarised): 61 s on 16 vCPUs (AMD EPYC).", "HSE06 DFPT permittivity and Born charges with their ground state (16 atoms, 30 k-points, spin-polarised): 55 min on 32 vCPUs (AMD EPYC).", "PBEsol+U single point, 4 runs (16 atoms, spin-polarised): from 10 s (25 k-points, light settings) to 22 s (30 k-points) on 4 vCPUs (AMD EPYC), summing to 62 s.", "PBEsol+U single point (16 atoms, 144 k-points, spin-polarised): 18 s on 16 vCPUs (AMD EPYC).", "PBEsol+U search for the lowest filling of the orbitals, 2 runs (16 atoms, 15 k-points, spin-polarised, light settings): 25 to 31 s each on 4 vCPUs (AMD EPYC).", "PBEsol+U single point with band energies, 2 runs (16 atoms, 144 k-points, spin-polarised): 31 s (bands at 20 k-points) and 39 s (bands at 142 k-points) on 16 vCPUs.", "HSE06 DFPT permittivity and Born charges with their ground state, unfinished (16 atoms, 135 k-points, spin-polarised): 10 h on 32 vCPUs (AMD EPYC).", "Together these used 358 vCPU-hours."]}}